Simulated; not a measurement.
{"formula": "C5H10Cl2CuN4", "space_group": "P-1", "property": "band gap and magnetic moments under pressure", "method": {"name": "r²SCAN+rVV10, from cells of slightly less and more volume with the shape and atoms relaxed, at 0 K", "program": "dft", "known_error": "In our tests of r²SCAN on nine mostly stiff crystals without moments, the gap's dE/d ln V was on average 1.0 eV from the measured one and its dE/dP 7 meV per GPa, though a soft crystal's error per GPa can be many times that, and those tests say nothing of a magnet's slopes."}, "notes": ["Its molecules, chains or layers are only weakly bound to one another, so the modulus, and any slope per GPa, is rough.", "The remaining notes are on the crystal's structure and ground state.", "r²SCAN binds monovalent Cu in halides too weakly against divalent Cu and the metal, by 0.3 to 0.5 eV for each Cu atom in our tests against measurement. So it makes the real CuCl, CuBr and CuI unstable, and halides with less Cu too stable.", "Without a U, the gap in r²SCAN+rVV10 of a compound with moments on an open d shell can be several times too narrow.", "r²SCAN+rVV10 can choose the wrong magnetic order, or give one to a crystal that really has none."], "caution": "Some of these results are doubtful; see the notes after them.", "structure": {"cell": {"a": 5.977, "b": 9.313, "c": 9.487, "alpha": 107.23, "beta": 106.52, "gamma": 97.24}, "sites": [["Cu", "2i", 0.226, 0.4094, 0.4933], ["C", "2i", 0.0781, 0.7237, 0.0279], ["C", "2i", 0.0588, 0.1897, 0.8755], ["C", "2i", 0.1333, 0.2767, 0.7768], ["C", "2i", 0.2754, 0.154, 0.9782], ["C", "2i", 0.415, 0.1224, 0.3925], ["N", "2i", 0.0347, 0.0863, 0.2844], ["N", "2i", 0.1086, 0.9605, 0.2363], ["N", "2i", 0.2292, 0.1914, 0.3844], ["N", "2i", 0.3432, 0.9759, 0.3], ["H", "2i", -0.0222, 0.2995, 0.7002], ["H", "2i", 0.044, 0.3835, 0.0577], ["H", "2i", 0.1401, 0.7902, 0.9633], ["H", "2i", 0.2312, 0.6967, 0.1015], ["H", "2i", 0.2299, 0.2124, 0.7076], ["H", "2i", 0.2211, 0.0827, 0.0409], ["H", "2i", 0.2534, 0.3879, 0.8546], ["H", "2i", 0.3765, 0.0948, 0.9095], ["H", "2i", 0.3913, 0.2631, 0.0646], ["H", "2i", 0.4028, 0.8194, 0.5357], ["Cl", "2i", 0.1663, 0.6264, 0.655], ["Cl", "2i", 0.4009, 0.5465, 0.3312]], "relaxed_in": "r²SCAN+rVV10", "starting_structure": "a measured one from the Crystallography Open Database"}, "values": {"gap_slope_with_pressure_meV_per_GPa": 14.1, "gap_slope_with_log_volume_eV": -0.18, "least_direct_gap_slope_with_log_volume_eV": -0.1, "log_moment_slope_with_log_volume": 0.01, "hydrostatic_bulk_modulus_GPa": 13.0}, "ground_state": {"method": "r²SCAN+rVV10", "program": "dft", "energy_above_hull_meV_per_atom": 276, "band_gap_eV": 1.3, "magnetic_order": "ferromagnetic", "kind_of_order_is_decided_in_this_method": false}, "notes_on_the_results": {"notes": ["With 2% less and more volume (steps of 0.02 in ln V), and the shape and atoms relaxed, in the same magnetic order, the pressure changes by +0.28 and −0.24 GPa, which is a bulk modulus of 13.0 GPa. Each 1% of volume changes a by 0.41%, b by 0.24% and c by 0.46%, and the angles too.", "The r²SCAN+rVV10 gap changes by +3 meV when squeezed and by −5 meV when stretched, so dE/d ln V is −0.18 eV and dE/dP is 14.1 meV per GPa.", "The least direct gap changes by +2 meV when squeezed and by −2 meV when stretched, so its dE/d ln V is −0.10 eV and its dE/dP is 7.9 meV per GPa.", "The integral of the spin density's size, which is 0.05 μB per atom, changes by −0.01% when squeezed and by +0.01% when stretched, so d ln m/d ln V is 0.01. The net moment doesn't change.", "A slope of under 1 eV in the volume is within the method's error, so even its sign is unsure.", "The remaining notes are on the crystal's structure and ground state.", "Its volume ends 7% smaller than in the measured structure from which it began. The calculation leaves out thermal and zero-point expansion.", "The magnetic order is undecided, since the lowest states are too close to rank with confidence."]}, "run_times": {"this_property": ["r²SCAN+rVV10 relaxation in a fixed cell, 11 runs (44 atoms, 96 k-points, spin-polarised): from 52 s (1 step) to 3.6 min (10 steps) on 16 vCPUs (AMD EPYC), summing to 24 min.", "r²SCAN+rVV10 single point with band energies, 3 runs (44 atoms, 96 k-points, bands at 80 k-points, spin-polarised): 47 to 67 s each on 16 vCPUs (AMD EPYC), summing to 2.8 min.", "Together these used 7.2 vCPU-hours."]}}